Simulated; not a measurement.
{"formula": "Zr2Co2Si", "space_group": "C2/c", "property": "electric field gradients and quadrupole couplings", "method": {"name": "r²SCAN", "program": "dft", "known_error": "In our tests on 74 crystals, 83 quadrupole couplings of various elements lay typically 10% from the measured ones, and within 25% four times in five, though small ones can be far off."}, "notes": ["The gradients are for atoms at rest. Vzz is the tensor's principal value of largest size. A coupling is the size of eQVzz/h, for the isotope's tabulated quadrupole moment Q (Stone, IAEA, INDC(NDS)-0833, 2021).", "The remaining notes are on the crystal's structure and ground state.", "r²SCAN puts the magnetic metals Cr, Fe and Co too low in energy beside many of their compounds, so one that has been made can seem unstable, most of all where that element is among its competing phases."], "caution": "Some of these results are doubtful; see the notes after them.", "values": {"sites": {"Zr": {"Vzz_1e21_V_per_m2": 5.51, "asymmetry": 0.69, "isotope": "91Zr", "quadrupole_coupling_size_MHz": 23.5, "highest_NQR_line_MHz": 6.54}, "Co": {"Vzz_1e21_V_per_m2": 2.6, "asymmetry": 0.32, "Vzz_axis": "at 85° to its shortest bond (to Si)", "isotope": "59Co", "quadrupole_coupling_size_MHz": 26.4, "highest_NQR_line_MHz": 5.59}, "Si": {"Vzz_1e21_V_per_m2": -2.39, "asymmetry": 0.14}}}, "structure": {"cell": {"a": 8.816, "b": 5.017, "c": 7.071, "beta": 103.36}, "sites": [["Zr", "8f", 0.1484, 0.1405, 0.1479], ["Co", "8f", 0.1333, 0.3642, 0.5046], ["Si", "4e", 0, 0.6387, 0.25]], "relaxed_in": "r²SCAN", "starting_structure": "a calculated one from the Alexandria database"}, "ground_state": {"method": "r²SCAN", "program": "dft", "energy_above_hull_meV_per_atom": 105, "magnetic_order": "none"}, "notes_on_the_results": {"notes": ["By Löwdin's projections, Co's d orbitals hold 7.96 electrons, and dxy + dx²−y² − (dxz + dyz)/2 − dz² is −0.06, with z along the axis of Vzz. These counts move charge from anions to cations, so they compare only between sites with like neighbours, and to about 0.03 electron. A positive imbalance makes Vzz more positive, but uneven p orbitals, which aren't counted, often outweigh it.", "At Zr and Si, a coarser mesh of k-points may change the gradient by up to a quarter, or by 0.04 × 10²¹ V/m² where it is small."]}, "run_times": {"this_property": ["r²SCAN single point with electric field gradients, 2 runs (10 atoms): 22 s (1,280 k-points) and 29 s (2,560 k-points) on 16 vCPUs.", "r²SCAN single point (10 atoms, 576 k-points): 12 s on 16 vCPUs (AMD EPYC).", "Together these used 17 vCPU-minutes."]}}